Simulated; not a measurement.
{"property": "core-level binding energies and their shifts (XPS)", "surface": "hydroxylated monoclinic ZrO₂(-111), with 4.5 bridging OH per nm²", "species": "HNMe2 (dimethylamine), adsorbed whole. Its N is bonded to 1 Zr of the surface.", "structure_from": "r²SCAN+rVV10 in our DFT code relaxed it, after a search with a learned potential. It's the lowest structure found in which the adsorbate stays whole, and its reactions, which may lead lower, weren't searched for. In that functional it lies at -1.37 eV from the clean slab and the free adsorbate.", "series": ["Core levels after adsorption of ammonia and the methylamines on hydroxylated monoclinic ZrO₂(-111), with 4.5 bridging OH per nm², changing the number of methyl groups", "Core levels after adsorption of the secondary amines on hydroxylated monoclinic ZrO₂(-111), with 4.5 bridging OH per nm², changing the alkyl groups", "Core levels after adsorption of HNMe2 on hydroxylated crystalline oxides, changing the oxide", "Core levels after adsorption of HNMe2 on monoclinic ZrO₂(-111), changing how the surface is ended"], "slab": "The slab was cut from the bulk crystal, with 3 trilayers, of which the lowest is held. Water was split on it, at places that were sought with the learned potential PET-MAD and ranked in r²SCAN+rVV10. Its back has the same ending, which is held too. Here its cell has 19 H, 78 O, 36 Zr, 2 C and N in all, on 1.33 nm², which makes 0.75 of the added species per nm². Every OH bridges two Zr, whereas half of those on the like face of HfO₂ are terminal, so the two differ in their sites as well as their cation.", "definition": "A binding energy is the energy that takes one electron out of that atom's core shell, with the other electrons relaxed and the nuclei held, as in the main line of an X-ray photoelectron spectrum (XPS). It counts from the clean face's vacuum level, with the substrate's own lines held where they are on the clean face, as spectra are aligned in practice. A measured spectrum counts from the sample's Fermi level, and so lies several eV lower, so it's the distances between the lines here, the substrate's included, that compare with one. A shift is this line less the other, so that a positive one is a higher binding energy. Its initial-state part is the change in the depth of the shell's Kohn–Sham level without a hole, and its final-state part is the rest, which is negative where the hole is better screened. Satellites, multiplets and vibrations are left out.", "method": "Plane-wave PAW DFT in VASP 6.6.1, in r²SCAN, HSE06 and PBEsol, all on that one structure, with a cutoff of 450 eV, real-space projectors, Gaussian smearing of 0.05 eV, the Γ point, and the Coulomb kernel cut off across the vacuum. The PAW files are H, O, Zr_sv, C and N_GW. Each energy is the difference of two self-consistent total energies, with and without the hole (ΔSCF). The hole is spherical and has no spin, and the rest of the core is frozen. The runs have no spin. The electron leaves the slab. Our own classical correction turns the thin slab, with a hole in every cell, into a thick solid with one hole. It treats the hole as a charge in a layered dielectric (after Komsa and Pasquarello, Phys. Rev. Lett. 110, 095505, 2013), whose permittivity is the slab's own answer to a field in r²SCAN. With a hole the bands' fillings are held, with few or no empty bands, so VASP's warnings of too few bands and of their order are expected. The energy is minimised until a step gains under 3 meV, or for at most 16 steps (twice, if those still gain over 30), in PBEsol from the ground state's orbitals, and then in each other functional from the last one's. That aims at the state which grows out of the ground state, though where the hole pulls an empty level down, electrons can drift into it. Charges are Bader's, from critic2, and count the hole's own. They're only a rough guide to a shift, since a hole makes its atom's basin swell, and the border between two atoms of one element moves easily. So a species' gain of Bader electrons overstates what the hole draws from the slab, most of all where its atom is bonded to the surface. A bond here is a distance within about 0.4 Å of the sum of two covalent radii.", "scale": "The calculation gives only differences, so each functional is made to match one measured line of each element, which no shift depends on: N 1s at 405.52 eV in NH3 gas (as given by Jana and Herbert, 2023); C 1s at 290.84 eV in CH4 gas (as given by Wang and Chong, 2025); Zr 3d5/2 at 178.8 eV from the Fermi level in zirconium (as given by the X-Ray Data Booklet), with HSE06 made to match r²SCAN on ZrCl4 gas instead; O 1s at 539.9 eV in H2O gas (as given by Ozaki et al., 2016). ", "known_errors": "Our lab check was on OH, water and small molecules on oxides, half of them on TiO₂. r²SCAN missed 14 measured shifts between two lines of one element in one sample by 0.30 eV on average, or 11% of their mean size (HSE06 by 0.31 eV and PBEsol by 0.29 eV), and by 1.1 at most, and had the right sign in 14 of the 14 of 0.2 eV or more. It missed 4 distances between lines of unlike elements by 0.34 eV on average, or 0.16% (HSE06 by 0.26 eV and PBEsol by 0.53 eV), and by 0.5 at most. That met our own marks. It had no case like this one, with such a species on this sort of substrate, so these values' errors may be larger. A transition metal's own line in a compound is less sure: r²SCAN missed 6 measured shifts of Ti, Cr, Fe and Co between gases by 0.45 eV on average, or 18% (HSE06 by 0.30 eV). The scale of Zr is set in a metallic crystal, and carries over to other materials less well. On such scales r²SCAN's binding energies of gases were off from measurements by -0.1 to +0.1 eV for Sn, -1.2 to -0.3 eV for Ti, -1.1 to -0.3 eV for Cr, +0.3 to +0.4 eV for Fe and +0.2 to +0.9 eV for Co (at most 0.3%), and no other element was tested. A distance between such a line and another element's has that error too, and shifts between like compounds should be surer. On the molecules by which we chose the PAW files, r²SCAN's shifts differed on average from those of all-electron PySCF, whose whole core relaxes, by 0.04 eV for N (1%; 8 molecules; 0.02 eV in the final-state part alone), 0.05 eV for C (1%; 10 molecules; 0.03 eV in the final-state part alone), 0.05 eV for Zr (2%; 4 molecules; 0.05 eV in the final-state part alone) and 0.03 eV for O (2%; 8 molecules; 0.05 eV in the final-state part alone). In tests on a few insulators and semiconductors, a line moved by 0.03 eV on average and 0.16 at most with the holes twice as far apart, at the same coverage (21 holes, in PBEsol); by 0.03 eV on average and 0.10 at most with a thicker slab (9 holes, in PBEsol); by 0.01 eV on average and 0.08 at most with a finer k-mesh (15 holes, in PBEsol); by 0.03 eV on average and 0.13 at most with a cutoff of 600 eV and exact projectors (9 holes, in r²SCAN). Between our thin slabs of one compound, the distance of the substrate's own lines from each other varies by up to about 0.4 eV (0.7 in SrTiO₃). No shift of a surface species from a free molecule was checked against measurements, and such a one also has the error of the face's vacuum level. The lines are for this coverage, and include the field of the species in the other cells. In three PBEsol tests outside metals, a quarter of the coverage moved a line by 0.14 to 0.37 eV, or 14 to 27% of the species' change to the vacuum level. A line also depends on its structure: bonds 0.02 Å shorter moved one molecule's Hf 4f by 0.22 eV.", "substrate": {"about": "Its own lines are of a hole on one atom near the clean slab's middle, which is only 5 Å under its outermost atoms, moved by their initial-state shifts to the mean of that element's atoms there.", "binding_energy_eV": {"Zr 3d5/2": {"r²SCAN": 186.1, "HSE06": 186.12, "PBEsol": 185.78}, "O 1s": {"r²SCAN": 534.66, "HSE06": 534.63, "PBEsol": 534.83}}, "standard_deviation_of_those_atoms'_levels_in_r²SCAN_eV": {"Zr": 0.05, "O": 0.22}, "electronic_permittivity_in_the_slab's_middle_in_r²SCAN": 4.9, "change_of_the_vacuum_level_from_the_clean_face's_in_r²SCAN_eV": -0.38}, "lines": [{"line": "N 1s", "atom": "N1", "which_is": "N in HNMe2, bonded to H and 2 C, and to Zr of the surface", "atoms_like_it_with_itself": 1, "bond_lengths_ang": {"H": [1.02], "C": [1.47, 1.47], "surface Zr": [2.46]}, "height_over_the_clean_face's_outermost_heavy_atom_ang": 0.9, "binding_energy_eV": {"r²SCAN": 404.61, "HSE06": 404.69, "PBEsol": 404.66}, "shifts": [{"from": "free HNMe2's N bonded to H and 2 C", "eV": {"r²SCAN": -0.25, "HSE06": -0.19, "PBEsol": -0.3}, "initial-state_part_in_r²SCAN_eV": 1.4, "final-state_part_in_r²SCAN_eV": -1.65}], "in_r²SCAN": {"bader_charge_without_and_with_the_hole_e": [-1.22, -1.22], "species'_gain_of_bader_electrons_with_the_hole": 0.15, "correction_for_the_hole's_images_already_included_eV": 2.6}}, {"line": "C 1s", "atom": "C2", "which_is": "C in HNMe2, bonded to 3 H and N", "atoms_like_it_with_itself": 2, "bond_lengths_ang": {"H": [1.09, 1.09, 1.1], "N": [1.47]}, "height_over_the_clean_face's_outermost_heavy_atom_ang": 1.5, "binding_energy_eV": {"r²SCAN": 290.64, "HSE06": 290.68, "PBEsol": 290.57}, "shifts": [{"from": "free HNMe2's C bonded to 3 H and N", "eV": {"r²SCAN": -0.76, "HSE06": -0.74, "PBEsol": -0.84}, "initial-state_part_in_r²SCAN_eV": 0.65, "final-state_part_in_r²SCAN_eV": -1.41}], "in_r²SCAN": {"bader_charge_without_and_with_the_hole_e": [0.26, -0.81], "species'_gain_of_bader_electrons_with_the_hole": 0.12, "range_of_the_like_atoms'_initial-state_shifts_from_this_one_eV": [0.0, 0.06], "correction_for_the_hole's_images_already_included_eV": 2.66}}, {"line": "Zr 3d5/2", "atom": "Zr3", "which_is": "surface Zr bonded to 6 O, and to N of the species", "atoms_like_it_with_itself": 1, "bond_lengths_ang": {"O": [2.06, 2.06, 2.1, 2.1, 2.23, 2.33], "species N": [2.46]}, "height_over_the_clean_face's_outermost_heavy_atom_ang": -1.5, "binding_energy_eV": {"r²SCAN": 185.84, "HSE06": 185.85, "PBEsol": 185.53}, "shifts": [{"from": "the substrate's own line", "eV": {"r²SCAN": -0.27, "HSE06": -0.28, "PBEsol": -0.25}, "initial-state_part_in_r²SCAN_eV": -0.36, "final-state_part_in_r²SCAN_eV": 0.09}], "in_r²SCAN": {"bader_charge_without_and_with_the_hole_e": [2.64, 2.69], "correction_for_the_hole's_images_already_included_eV": 2.24}}], "agreement_of_the_functionals": {"shifts_whose_sign_they_agree_on": 3, "shifts_whose_sign_they_disagree_on": 0, "their_mean_span": "0.08 eV, or 18% of the shifts' mean size"}, "clean_face's_top_atoms'_binding_energies_in_r²SCAN_eV": ["Zr bonded to 7 O, 1.2 Å deep: 186.55", "Zr bonded to 6 O, 1.7 Å deep: 185.88", "Zr bonded to 7 O, 2.0 Å deep: 186.24"], "structure": {"about": "In Å, with z along the outward normal. The atoms with lines are numbered, and the rest of the species and the slab's nearest atoms follow.", "cell_ang": [[11.97, 0.0, 0.0], [-4.981, 11.115, 0.0], [0.0, 0.0, 23.0]], "atoms": ["N1 0.00 0.00 0.00", "C2 -1.29 0.30 0.65", "Zr3 -0.32 -0.34 -2.42", "C 0.73 -1.01 0.78", "H 1.72 -1.17 0.36", "H 0.82 -0.71 1.83", "H 0.17 -1.95 0.73", "H 0.55 0.86 -0.04", "H -1.74 1.17 0.17", "H -1.16 0.53 1.71", "H -1.94 -0.57 0.55", "O -0.37 -0.73 -4.43", "O -0.73 1.67 -2.18", "O 1.68 0.28 -2.63", "O -1.60 -1.89 -1.78", "O 0.94 -2.15 -2.08", "O -1.91 3.24 -0.87", "O -2.47 0.14 -3.17", "H 3.33 0.32 -0.51", "O 1.76 2.63 -1.11", "H -4.02 -0.35 -0.68", "O 3.75 -0.47 -0.87", "H 1.65 -4.09 -0.66", "H -2.37 3.99 -0.47", "H 2.27 3.28 -0.61", "O -4.52 -1.04 -1.13", "Zr -2.80 2.19 -2.60", "Zr 2.85 -1.53 -2.60", "H -3.05 -3.44 -0.48", "Zr -2.11 0.24 -5.29", "Zr -3.39 -1.84 -2.88", "Zr -0.61 -3.78 -2.13", "O 1.13 -4.75 -1.14", "Zr 0.05 3.66 -2.14"]}, "run_times": ["the ground state of a slab in VASP, in PBEsol and then r²SCAN and then HSE06, with its answer to a field (136 atoms): 2,878 s on 16 vCPUs (AMD EPYC).", "a core hole of a slab in VASP, in PBEsol and then r²SCAN and then HSE06, 3 runs (136 atoms): 1,957 to 2,212 s each on 16 vCPUs (Intel Xeon)."]}